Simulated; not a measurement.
{"formula": "Sr2CaGa", "space_group": "I-4", "property": "plasma frequency and Fermi velocity", "method": {"name": "r²SCAN", "program": "The DFT code and BoltzTraP2 26.3.1", "known_error": "In our tests on 28 metals, its plasma frequencies missed the measured ones by 13% in the median and were mostly too high, most of all in the magnets Fe and FeSn, at 1.7 and 2.6 times the measured."}, "notes": ["BoltzTraP2 interpolated the bands from 1076 irreducible k-points. The sums over the Fermi surface are at 300 K, without spin–orbit coupling. The plasma frequency is Drude's, unscreened. All electrons are taken to have one mean free path λ, which isn't calculated. Correlations that make electrons heavier are left out.", "These are the figures of the magnetic order that is given, and can change much with that order."], "caution": "The crystal's structure or ground state is in some doubt; see the notes after the results.", "structure": {"cell": {"a": 13.366, "c": 6.86}, "sites": [["Sr", "8g", 0.0342, 0.1344, 0.2351], ["Sr", "8g", 0.0829, 0.6235, 0.9916], ["Ca", "8g", 0.1673, 0.7224, 0.5209], ["Ga", "8g", 0.0601, 0.2081, 0.7314]], "relaxed_in": "r²SCAN", "starting_structure": "a calculated one from the Alexandria database"}, "values": {"plasma_frequency_eV": 1.14, "rms_fermi_velocity_1e5_m_per_s": 1.93, "resistivity_times_mean_free_path_1e-16_ohm_m2": 79.1, "lowest_plasma_frequency_eV": 1.07, "highest_plasma_frequency_eV": 1.27, "resistivity_times_mean_free_path_along_best_axis_1e-16_ohm_m2": 64.3, "resistivity_times_mean_free_path_along_worst_axis_1e-16_ohm_m2": 89.4, "spin_polarisation_of_current_percent": 99}, "ground_state": {"method": "r²SCAN", "program": "dft", "energy_above_hull_meV_per_atom": 51, "magnetic_order": "ferromagnetic", "kind_of_order_is_decided_in_this_method": false}, "notes_on_the_results": {"notes": ["The plasma frequency is 1.07 eV in the ab plane and 1.27 along c, with a root mean square of 1.14.", "The resistivity times λ is 89.4 × 10⁻¹⁶ Ω m² in the ab plane and 64.3 along c, with a harmonic mean of 79.1.", "The mean plasma frequency is 1.14 eV for the majority spin and 0.10 eV for the minority spin, which add in squares. In these sums the two spins have 0.51 and 0.00 states per eV and atom. With one relaxation time, the current's spin polarisation is 99%, in favour of the majority spin.", "The remaining notes are on the crystal's structure and ground state.", "The magnetic order is undecided, since the lowest states are too close to rank with confidence. DFT often gives a metal weak moments that the real one lacks, so this one's may not be real."]}, "run_times": {"this_property": ["r²SCAN single point with band energies, 10 runs (16 atoms, 160 k-points, spin-polarised): from 78 s (bands at 56 k-points) to 6.2 min (bands at 538 k-points) on 16 vCPUs (Intel Xeon), summing to 43 min.", "BoltzTraP2, band interpolation and Boltzmann transport, 5 runs (16 atoms, 19 bands): from 3 s (28 irreducible k-points) to 12 s (1,076 irreducible k-points) on 4 vCPUs (AMD EPYC), summing to 27 s.", "Together these used 11 vCPU-hours."]}}